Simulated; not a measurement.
{"series": "Ga in the voids of amorphous Ta–N", "what_changes": "the share of N", "about": "These values are gathered from the members' own records, and the series may have further members that aren't given here. A pair of members is compared in the methods that have both. The methods disagree on it if two put it in opposite orders, each by more than any stated margin, and it's otherwise too close to tell if one is within that margin. Signs are counted likewise. A percentage is null where the mean size is within the margin. Agreement between methods doesn't show that they're right.", "quantities": [{"quantity": "the mean solution energy of an extra atom that was put into a void, against its element, in eV", "methods_and_checks": ["Plane-wave PAW DFT, on paths that a learned potential proposed, in cells of 100 to 120 atoms that learned potentials quenched. The other methods are single points on them, and PBEsol's and RPBE's are scaled to their own volumes. This missed its check. It rests on three loose measurements of Cu's activation energy, with a mark of 25% on average. The last probably includes the energy of solution, and our mean top over the element is 58% under it. We found no value that we could use for amorphous Ta–N, Ta–Si–N, Ti–Si–N, W–N or a carbide. In 32 scored cases in metallic glasses the same barrier was on average 53% off, and too low in all. So these single hops' barriers and rates shouldn't be taken for those of long-range diffusion. No solution energy was checked. Sites differ, so in nitrides and carbides a case's mean solution energy has a standard error of about 0.24 eV (34% of its typical size), and its mean barrier one of 0.23 eV (18%). In other hosts those are 0.16 eV (26%) and 0.18 eV (16%)."], "members": [{"member": "amorphous Ta₄N", "r²SCAN": -0.7, "PBEsol": -0.7, "RPBE": -0.49}, {"member": "amorphous Ta₂N", "note": "In 1 of 6 places it took a host atom's site. Its record has doubts on 2 of 6 places.", "PBEsol": -0.49, "RPBE": -0.1}, {"member": "amorphous TaN", "note": "Its record has doubts on 3 of 6 places.", "PBEsol": 0.85, "RPBE": 1.34}, {"member": "amorphous Ta₄N₅", "note": "Its record has doubts on 2 of 6 places.", "PBEsol": 0.76, "RPBE": 1.22}]}, {"quantity": "the mean barrier of the lowest single hop that was found from where it came to rest, in eV", "methods_and_checks": ["Plane-wave PAW DFT, on paths that a learned potential proposed, in cells of 100 to 120 atoms that learned potentials quenched. The other methods are single points on them, and PBEsol's and RPBE's are scaled to their own volumes. This missed its check. It rests on three loose measurements of Cu's activation energy, with a mark of 25% on average. The last probably includes the energy of solution, and our mean top over the element is 58% under it. We found no value that we could use for amorphous Ta–N, Ta–Si–N, Ti–Si–N, W–N or a carbide. In 32 scored cases in metallic glasses the same barrier was on average 53% off, and too low in all. So these single hops' barriers and rates shouldn't be taken for those of long-range diffusion. No solution energy was checked. Sites differ, so in nitrides and carbides a case's mean solution energy has a standard error of about 0.24 eV (34% of its typical size), and its mean barrier one of 0.23 eV (18%). In other hosts those are 0.16 eV (26%) and 0.18 eV (16%)."], "members": [{"member": "amorphous Ta₄N", "r²SCAN": 2.16, "PBEsol": 2.12, "RPBE": 1.98}, {"member": "amorphous Ta₂N", "note": "In 1 of 6 places it took a host atom's site. Its record has doubts on 2 of 6 places.", "r²SCAN": 2.14, "PBEsol": 2.24, "RPBE": 1.96}, {"member": "amorphous TaN", "note": "Its record has doubts on 3 of 6 places.", "r²SCAN": 1.67, "PBEsol": 1.59, "RPBE": 1.47}, {"member": "amorphous Ta₄N₅", "note": "Its record has doubts on 2 of 6 places.", "PBEsol": 1.23, "RPBE": 1.37}]}, {"quantity": "the mean energy at that hop's top, against the guest's element, in eV", "methods_and_checks": ["Plane-wave PAW DFT, on paths that a learned potential proposed, in cells of 100 to 120 atoms that learned potentials quenched. The other methods are single points on them, and PBEsol's and RPBE's are scaled to their own volumes. This missed its check. It rests on three loose measurements of Cu's activation energy, with a mark of 25% on average. The last probably includes the energy of solution, and our mean top over the element is 58% under it. We found no value that we could use for amorphous Ta–N, Ta–Si–N, Ti–Si–N, W–N or a carbide. In 32 scored cases in metallic glasses the same barrier was on average 53% off, and too low in all. So these single hops' barriers and rates shouldn't be taken for those of long-range diffusion. No solution energy was checked. Sites differ, so in nitrides and carbides a case's mean solution energy has a standard error of about 0.24 eV (34% of its typical size), and its mean barrier one of 0.23 eV (18%). In other hosts those are 0.16 eV (26%) and 0.18 eV (16%)."], "members": [{"member": "amorphous Ta₄N", "r²SCAN": 1.45, "PBEsol": 1.43, "RPBE": 1.49}, {"member": "amorphous Ta₂N", "note": "In 1 of 6 places it took a host atom's site. Its record has doubts on 2 of 6 places.", "r²SCAN": 1.91, "PBEsol": 1.75, "RPBE": 1.87}, {"member": "amorphous TaN", "note": "Its record has doubts on 3 of 6 places.", "r²SCAN": 2.86, "PBEsol": 2.45, "RPBE": 2.82}, {"member": "amorphous Ta₄N₅", "note": "Its record has doubts on 2 of 6 places.", "r²SCAN": 2.56, "PBEsol": 1.99, "RPBE": 2.59}], "agreement": {"margin": 0.05, "all methods": {"on_each_member's_sign": {"agree": 4, "disagree": 0}, "on_each_pair's_order": {"agree": 6, "disagree": 0}}, "PBEsol against r²SCAN": {"on_each_member's_sign": {"agree": 4, "disagree": 0}, "on_each_pair's_order": {"agree": 6, "disagree": 0}, "mean_difference": -0.29, "mean_absolute_difference_as_percent_of_the_mean_size": 13.2, "mean_absolute_difference_in_changes_between_members_as_percent_of_their_mean_size": 38.9}, "RPBE against r²SCAN": {"on_each_member's_sign": {"agree": 4, "disagree": 0}, "on_each_pair's_order": {"agree": 6, "disagree": 0}, "mean_difference": -0.0025, "mean_absolute_difference_as_percent_of_the_mean_size": 1.7, "mean_absolute_difference_in_changes_between_members_as_percent_of_their_mean_size": 6.4}}}]}